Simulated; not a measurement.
{"property": "binding energies and charge levels of a defect pair", "host": "α-Al₂O₃", "formula": "Al2O3", "space_group": "R-3c", "defect": "C on a site of Al next to Zr on a site of Al", "symbol": "C_Al–Zr_Al", "method": "The defects' values and the gaps are calculated by DFT, and not measured. The main ones are the hybrid HSE06's, with PBE0's and r²SCAN's beside them where those were obtained. The program is the DFT code, a plane-wave PAW code, at 420 eV, with one mean-value k-point in each supercell. In every functional the cell is held at r²SCAN's lattice, and the host's sites and the distances between them are r²SCAN's. At each charge r²SCAN relaxed many starts in the small cell (sites, bonds made or broken, spins and random moves), and the best of those in the main cell. HSE06 then relaxed the best few at the charges that might be stable, with further starts where a carrier might settle on one atom. PBE0, whose gap is wider, relaxed HSE06's lowest states again. Charged cells have Kumagai and Oba's correction (Phys. Rev. B 89, 195205), by our own code, with the static permittivity. Band edges are the perfect crystal's in the same functional, a hybrid's from a coarse mesh plus r²SCAN's change to a fine one, and they aren't shifted to the measured gap. As a check of the size, r²SCAN's lowest structures were relaxed again in the large cell. There is no spin–orbit coupling, dispersion term or vibrational energy. Each run's spin is collinear and fixed. Open shells with no net spin were tried only on dangling bonds in a covalent crystal, or where some moments had turned over by themselves. Holes on separate anions were mostly tried only with parallel spins, so their net spin is undecided.", "known_error": "Against 60 measured levels of pairs, most of them in Si and none a deep one in an oxide, this method's HSE06 missed by 0.09 eV on average and by at most 0.42, so close levels or spins may be in the wrong order, and 14 of the 60 came out metastable or at or beyond a band's edge. Against 18 measured binding energies HSE06 missed by 0.21 eV on average and by at most 0.74, nearly always binding too strongly. Other functionals' values weren't checked against measurements. Levels in wide-gap oxides and nitrides are probably less sure, since they move with the share of exact exchange. The large cell moved about 95% of r²SCAN's levels and bindings by 0.09 eV or less, though it tends to move a layered host's further. Searching 61 defects again, with three times the random moves, found a lower state in HSE06 for 5 of them, by 0.2 to 0.5 eV, and at 7 of 183 stable charges.", "definitions": "The two parts are nearest neighbours of their kinds of site, except where an atom has left its site and joins them, and an interstitial lies beside its partner or on an atom beside it. A binding energy is the separate parts' energy less the pair's, so it's positive where they attract. At a fixed charge the parts share it in the cheapest way that their counted states allow, which may leave a hole (h⁺) or an electron (e⁻) to the crystal. At a given Fermi level each has its own stable charge, and electrons come and go at that level. A neutral defect is the lowest of its neutral state and its charged ones with their carriers given to the crystal, at the band's edge or self-trapped. Each charge has the lowest sites, shape and spin that were found for it, so a level may join states on unlike sites. Levels are thermodynamic. Stable charges, structures and unlabelled values are HSE06's. A level at or just beyond an edge is of a localised state, and may lie inside the real gap, above all where HSE06's is too narrow. Another functional's values are for the same charges, from its own valence band, and may lie outside its own gap. They're left out where no such state was obtained in it, or its lowest isn't counted. A state isn't counted if a carrier has over 30% of its weight spread on the far half of the atoms, so shallow, hydrogen-like levels are missing, and such a donor or acceptor shows as charged across the gap. Nor is one in which the host breaks down at an extreme charge, by joining its anions with more holes than the parts bring or by further atoms leaving their sites, though most that have a milder charge's shape do count, as do most pairs with v_O at +2. Such states weren't searched in full. A state's energy is its cell's less the perfect cell's, with its electrons exchanged at the valence band's top and no reservoir for its atoms. Its nearest atoms are in Å from its middle. An atom's moment is the spin in its share of the cell, which can be a neighbour's dangling bond's. A small v is a vacancy.", "notes_with_values_in_HSE06_unless_they_name_another_method": ["Some of these results are doubtful; see the notes after them."], "band_gap_eV": {"HSE06": 8.11, "PBE0": 8.86, "r2SCAN": 7.14}, "binding_energies": {"at_fixed_charge": [{"reaction": "C_Al(+1) + Zr_Al(+1) → C_Al–Zr_Al(+2)", "binding_eV": {"HSE06": 0.66, "PBE0": 0.66, "r2SCAN": 0.64, "r2SCAN_in_the_large_cell": 0.63}}, {"reaction": "C_Al(-1) + Zr_Al(+1) → C_Al–Zr_Al(0)", "binding_eV": {"HSE06": 2.03, "PBE0": 2.03, "r2SCAN": 2.05, "r2SCAN_in_the_large_cell": 2.04}}, {"reaction": "C_Al(-3) + Zr_Al(+1) → C_Al–Zr_Al(-2)", "binding_eV": {"HSE06": 2.66, "PBE0": 2.65, "r2SCAN": 2.63, "r2SCAN_in_the_large_cell": 2.67}}, {"reaction": "C_Al(-3) + Zr_Al(0) → C_Al–Zr_Al(-3)", "binding_eV": {"HSE06": 2.9, "PBE0": 2.9, "r2SCAN": 2.94, "r2SCAN_in_the_large_cell": 3.03}}, {"reaction": "C_Al(-3) + Zr_Al(-1) → C_Al–Zr_Al(-4)", "doubt": "Undecided, since in HSE06 it would move by +0.7 eV with the rearranged states that aren't counted.", "binding_eV": {"HSE06": 4.13, "PBE0": 4.12, "r2SCAN": 4.13, "r2SCAN_in_the_large_cell": 4.21}}], "by_fermi_level_in_HSE06": [{"fermi_level": "the valence band's top", "reaction": "C_Al(+3) + Zr_Al(+1) + 2 e⁻ → C_Al–Zr_Al(+2)", "binding_eV": {"HSE06": -0.19}}, {"fermi_level": "mid-gap", "reaction": "C_Al(+1) + Zr_Al(+1) → C_Al–Zr_Al(+2)", "binding_eV": {"HSE06": 0.67}}, {"fermi_level": "the conduction band's bottom", "reaction": "C_Al(-3) + Zr_Al(-1) → C_Al–Zr_Al(-4)", "doubt": "Undecided, since in HSE06 it would move by +0.7 eV with the rearranged states that aren't counted.", "binding_eV": {"HSE06": 4.13}}], "between_neutral_defects_in_HSE06": {"binding_eV": {"HSE06": 3.14}, "with_their_carriers_in_the_crystal": []}}, "stable_charges_in_HSE06": [2, 0, -2, -3, -4], "charge_transition_levels": [{"transition": "(+2/0)", "above_valence_band_eV": {"HSE06": 4.2, "PBE0": 4.6, "r2SCAN": 3.34, "r2SCAN_in_the_large_cell": 3.33}, "below_conduction_band_in_HSE06_eV": 3.9}, {"transition": "(0/-2)", "above_valence_band_eV": {"HSE06": 5.77, "PBE0": 6.16, "r2SCAN": 4.92, "r2SCAN_in_the_large_cell": 4.89}, "below_conduction_band_in_HSE06_eV": 2.33}, {"transition": "(-2/-3)", "above_valence_band_eV": {"HSE06": 5.89, "PBE0": 6.28, "r2SCAN": 5.1, "r2SCAN_in_the_large_cell": 5.05}, "below_conduction_band_in_HSE06_eV": 2.21}, {"transition": "(-3/-4)", "above_valence_band_eV": {"HSE06": 6.15, "PBE0": 6.55, "r2SCAN": 5.38, "r2SCAN_in_the_large_cell": 5.39}, "below_conduction_band_in_HSE06_eV": 1.96}], "levels_of_metastable_charges_between": [{"transition": "(+2/+1)", "above_valence_band_eV": {"HSE06": 4.34, "r2SCAN": 3.38}, "below_conduction_band_in_HSE06_eV": 3.77}, {"transition": "(+1/0)", "above_valence_band_eV": {"HSE06": 4.07, "r2SCAN": 3.3}, "below_conduction_band_in_HSE06_eV": 4.03}, {"transition": "(0/-1)", "above_valence_band_eV": {"HSE06": 6.18, "r2SCAN": 5.13}, "below_conduction_band_in_HSE06_eV": 1.93}, {"transition": "(-1/-2)", "above_valence_band_eV": {"HSE06": 5.37, "r2SCAN": 4.71}, "below_conduction_band_in_HSE06_eV": 2.74}], "parts_alone": {"C_Al": {"stable_charges_in_HSE06": [3, 2, 1, 0, -1, -3], "charge_transition_levels": [{"transition": "(+3/+2)", "above_valence_band_eV": {"HSE06": 0.26, "PBE0": 0.63, "r2SCAN": -0.33, "r2SCAN_in_the_large_cell": -0.34}, "below_conduction_band_in_HSE06_eV": 7.85}, {"transition": "(+2/+1)", "above_valence_band_eV": {"HSE06": 0.6, "PBE0": 0.98, "r2SCAN": 0.0, "r2SCAN_in_the_large_cell": 0.03}, "below_conduction_band_in_HSE06_eV": 7.51}, {"transition": "(+1/0)", "above_valence_band_eV": {"HSE06": 4.75, "PBE0": 5.13, "r2SCAN": 3.79, "r2SCAN_in_the_large_cell": 3.77}, "below_conduction_band_in_HSE06_eV": 3.36}, {"transition": "(0/-1)", "above_valence_band_eV": {"HSE06": 5.03, "PBE0": 5.42, "r2SCAN": 4.3, "r2SCAN_in_the_large_cell": 4.29}, "below_conduction_band_in_HSE06_eV": 3.08}, {"transition": "(-1/-3)", "above_valence_band_eV": {"HSE06": 6.09, "PBE0": 6.47, "r2SCAN": 5.21, "r2SCAN_in_the_large_cell": 5.21}, "below_conduction_band_in_HSE06_eV": 2.02}], "levels_of_metastable_charges_between": [{"transition": "(-1/-2)", "above_valence_band_eV": {"HSE06": 6.22, "PBE0": 6.6, "r2SCAN": 5.25, "r2SCAN_in_the_large_cell": 5.25}, "below_conduction_band_in_HSE06_eV": 1.89}, {"transition": "(-2/-3)", "above_valence_band_eV": {"HSE06": 5.96, "PBE0": 6.34, "r2SCAN": 5.16, "r2SCAN_in_the_large_cell": 5.16}, "below_conduction_band_in_HSE06_eV": 2.15}]}, "Zr_Al": {"stable_charges_in_HSE06": [1, 0, -1], "charge_transition_levels": [{"transition": "(+1/0)", "above_valence_band_eV": {"HSE06": 6.14, "PBE0": 6.52, "r2SCAN": 5.41, "r2SCAN_in_the_large_cell": 5.41}, "below_conduction_band_in_HSE06_eV": 1.97}, {"transition": "(0/-1)", "above_valence_band_eV": {"HSE06": 7.37, "PBE0": 7.77, "r2SCAN": 6.57, "r2SCAN_in_the_large_cell": 6.56}, "below_conduction_band_in_HSE06_eV": 0.73}]}}, "states": [{"method": "HSE06", "charge": 5, "stable_for_fermi_levels_eV": null, "net_spin_μB": 1, "structure": "One C lies 0.75 Å from a 6-fold site of Al, with 3 O at 1.29 Å. One Zr lies on a 6-fold site of Al, with 6 O at 1.97 to 2.18 Å. Those two atoms are 3.66 Å apart. Its largest moments, in μB, are 0.53 on O, 0.53 on O, -0.52 on O, -0.43 on O, 0.42 on O and 0.42 on O. With opposed moments it may be a broken-symmetry stand-in, in which case the true spin state and the gaps to other spins may differ.", "energy_eV": {"HSE06": -3358.793}, "of_which_Kumagai_Oba_correction_eV": 4.496}, {"method": "HSE06", "charge": 4, "stable_for_fermi_levels_eV": null, "net_spin_μB": 2, "structure": "One Zr lies on a 6-fold site of Al, with 6 O at 1.93 to 2.30 Å. One C lies 0.82 Å from a 6-fold site of Al, with 3 O at 1.28 to 1.29 Å. Those two atoms are 3.09 Å apart. Its largest moments, in μB, are 0.78 on O, 0.68 on O and 0.27 on O.", "energy_eV": {"HSE06": -3359.744}, "of_which_Kumagai_Oba_correction_eV": 2.94}, {"method": "HSE06", "charge": 3, "stable_for_fermi_levels_eV": null, "net_spin_μB": 1, "structure": "One Zr lies on a 6-fold site of Al, with 6 O at 1.99 to 2.16 Å. One C lies 0.85 Å from a 6-fold site of Al, with 3 O at 1.29 Å. Those two atoms are 3.46 Å apart. Its largest moments, in μB, are 0.51 on O and 0.43 on O.", "energy_eV": {"HSE06": -3359.98}, "of_which_Kumagai_Oba_correction_eV": 1.721}, {"method": "HSE06", "charge": 2, "stable_for_fermi_levels_eV": [0.0, 4.2], "net_spin_μB": 0, "structure": "One C lies 0.89 Å from a 6-fold site of Al, with 3 O at 1.29 Å. One Zr lies on a 6-fold site of Al, with 6 O at 2.02 to 2.07 Å. Those two atoms are 3.39 Å apart.", "energy_eV": {"HSE06": -3360.039}, "of_which_Kumagai_Oba_correction_eV": 0.829, "nearest_atoms": ["C 0.00 0.00 1.69", "Zr 0.00 0.00 -1.69", "O 1.29 -0.01 1.71", "O -0.65 -1.11 1.71", "O -0.64 1.12 1.71", "O 0.86 1.43 -0.56", "O 0.81 -1.46 -0.56", "O -1.67 0.03 -0.56", "O 1.78 0.12 -2.74", "O -1.00 1.48 -2.74", "O -0.78 -1.60 -2.74"]}, {"method": "HSE06", "charge": 1, "stable_for_fermi_levels_eV": null, "net_spin_μB": 1, "structure": "One C lies 0.66 Å from a 6-fold site of Al, with 3 O at 1.39 Å. One Zr lies on a 6-fold site of Al, with 6 O at 2.00 to 2.10 Å. Those two atoms are 3.07 Å apart. Its largest moments, in μB, are 0.66 on C.", "energy_eV": {"HSE06": -3355.702}, "of_which_Kumagai_Oba_correction_eV": 0.254}, {"method": "HSE06", "charge": 0, "stable_for_fermi_levels_eV": [4.2, 5.77], "net_spin_μB": 0, "structure": "One C lies between the sites, with 3 O at 1.46 Å and 1 Zr at 2.25 Å. One Zr lies on a 6-fold site of Al, with 6 O at 2.01 to 2.18 Å and 1 C at 2.25 Å. A 6-fold site of Al is empty, 1.40 Å from the C and 3.65 Å from the Zr. Those two atoms are 2.25 Å apart.", "energy_eV": {"HSE06": -3351.63}, "of_which_Kumagai_Oba_correction_eV": 0, "nearest_atoms": ["C 0.00 0.00 -0.28", "Zr 0.00 0.00 1.97", "O 0.75 -1.18 -0.71", "O 0.64 1.24 -0.71", "O -1.39 -0.06 -0.71", "O 1.92 0.09 1.37", "O -1.04 1.62 1.37", "O -0.88 -1.71 1.37", "O -0.78 1.33 -3.13", "O -0.76 -1.34 -3.13", "O 1.54 0.01 -3.13", "O 0.79 1.29 3.53", "O 0.73 -1.33 3.53", "O -1.52 0.04 3.53", "Al 0.00 0.00 -4.15"], "next_state_found": {"method": "HSE06", "higher_by_eV": {"HSE06": 0.34}, "net_spin_μB": 0, "structure": "One C lies 0.34 Å from a 6-fold site of Al, with 3 O at 1.49 Å and 1 Zr at 2.43 Å. One Zr lies 0.56 Å from a 6-fold site of Al, with 6 O at 1.97 to 2.24 Å and 1 C at 2.43 Å. Those two atoms are 2.43 Å apart."}}, {"method": "HSE06", "charge": -1, "stable_for_fermi_levels_eV": null, "net_spin_μB": 1, "structure": "One C lies 0.74 Å from a 6-fold site of Al, with 1 O at 1.27 Å and 1 Zr at 2.24 Å. One Zr lies 0.44 Å from a 6-fold site of Al, with 7 O at 1.91 to 2.82 Å and 1 C at 2.24 Å. Those two atoms are 2.24 Å apart. Its largest moments, in μB, are 0.68 on C.", "energy_eV": {"HSE06": -3345.453}, "of_which_Kumagai_Oba_correction_eV": 0.07}, {"method": "HSE06", "charge": -2, "stable_for_fermi_levels_eV": [5.77, 5.89], "net_spin_μB": 0, "structure": "One O lies 0.75 Å from a 6-fold site of Al, with 1 C at 1.22 Å, 1 Zr at 2.09 Å, 6 O at 2.35 to 2.94 Å and 4 Al at 2.84 to 2.98 Å. One Zr lies on a 6-fold site of Al, with 6 O at 1.93 to 2.31 Å and 1 C at 2.16 Å. One C lies on a 4-fold site of O, with 1 O at 1.22 Å, 2 Al at 1.89 to 2.07 Å and 1 Zr at 2.16 Å.", "energy_eV": {"HSE06": -3340.085}, "of_which_Kumagai_Oba_correction_eV": 0.462, "nearest_atoms": ["O 0.07 -0.88 0.01", "Zr 0.45 1.01 -0.78", "C -0.52 -0.14 0.77", "Al -2.24 -0.23 1.53", "O 1.24 -0.27 -1.98", "O 1.93 1.31 0.63", "Al 0.26 1.35 1.98", "O -1.42 1.33 -1.60", "O 1.36 2.70 -1.65", "O -0.43 2.60 0.64", "O 2.22 -1.63 0.59", "O -1.23 -1.54 -1.84", "O -0.75 -3.07 0.61", "O -1.36 1.15 2.82", "O -1.41 -1.45 2.83", "O 1.22 -0.11 2.70"], "next_state_found": {"method": "HSE06", "higher_by_eV": {"HSE06": 0.39}, "net_spin_μB": 2, "structure": "One O lies 0.75 Å from a 6-fold site of Al, with 1 C at 1.22 Å, 1 Zr at 2.17 Å, 7 O at 2.28 to 2.94 Å and 3 Al at 2.87 to 2.92 Å. One Zr lies on a 6-fold site of Al, with 6 O at 1.91 to 2.29 Å and 1 C at 2.14 Å. One C lies on a 4-fold site of O, with 1 O at 1.22 Å, 2 Al at 1.90 to 2.01 Å and 1 Zr at 2.14 Å. Its largest moments, in μB, are 0.76 on C, 0.56 on O and 0.20 on Zr."}}, {"method": "HSE06", "charge": -3, "stable_for_fermi_levels_eV": [5.89, 6.15], "net_spin_μB": 1, "structure": "One O lies 0.74 Å from a 6-fold site of Al, with 1 C at 1.29 Å, 1 Zr at 2.01 Å, 6 O at 2.34 to 2.88 Å and 4 Al at 2.85 to 2.98 Å. One Zr lies on a 6-fold site of Al, with 6 O at 1.96 to 2.31 Å and 1 C at 2.05 Å. One C lies on a 4-fold site of O, with 1 O at 1.29 Å, 2 Al at 1.84 to 1.96 Å and 1 Zr at 2.05 Å. Its largest moments, in μB, are 0.41 on C and 0.30 on O.", "energy_eV": {"HSE06": -3334.191}, "of_which_Kumagai_Oba_correction_eV": 1.276, "nearest_atoms": ["O 0.14 -0.89 0.02", "Zr 0.39 0.95 -0.77", "C -0.53 -0.06 0.75", "Al -2.23 -0.21 1.45", "Al 0.24 1.28 1.96", "O 1.24 -0.29 -2.03", "O 1.94 1.29 0.59", "O -1.46 1.35 -1.68", "O 1.35 2.69 -1.68", "O -0.46 2.60 0.61", "O 2.27 -1.66 0.57", "O -1.25 -1.54 -1.88", "O -0.76 -3.08 0.59", "O -1.38 1.16 2.82"], "next_state_found": {"method": "HSE06", "higher_by_eV": {"HSE06": 0.41}, "net_spin_μB": 1, "structure": "One Zr lies on a 6-fold site of Al, with 6 O at 1.92 to 2.27 Å and 1 C at 2.02 Å. One C lies 0.67 Å from a 4-fold site of O, with 1 O at 1.35 Å, 1 Al at 1.83 Å and 1 Zr at 2.02 Å. A 6-fold site of Al is empty, 2.52 Å from the Zr and 1.94 Å from the C. Those two atoms are 2.02 Å apart. Of the host's other atoms, these have drawn apart: Al–O from 1.86 to 2.56 Å. Its largest moments, in μB, are 0.62 on C and 0.13 on O."}}, {"method": "HSE06", "charge": -4, "stable_for_fermi_levels_eV": [6.15, 8.11], "net_spin_μB": 0, "structure": "One O lies between the sites, with 1 C at 1.47 Å, 2 Al at 1.85 to 2.23 Å, 1 Zr at 2.01 Å and 2 O at 2.13 to 2.32 Å. One Zr lies on a 6-fold site of Al, with 6 O at 1.91 to 2.27 Å and 1 C at 2.15 Å. One C lies 0.31 Å from a 4-fold site of O, with 1 O at 1.47 Å, 3 Al at 1.91 to 1.98 Å and 1 Zr at 2.15 Å. A 6-fold site of Al is empty, 4.57 Å from the O, 3.04 Å from the Zr and 4.33 Å from the C.", "energy_eV": {"HSE06": -3328.044}, "of_which_Kumagai_Oba_correction_eV": 2.204, "nearest_atoms": ["O -0.87 -1.44 0.47", "Zr 0.74 -0.41 -0.15", "C -0.71 -0.33 1.43", "Al -1.55 -1.99 2.10", "O -0.34 0.93 -0.97", "Al -1.67 0.97 0.39", "Al 0.82 -0.60 2.63", "O 0.06 3.83 -0.87", "O 2.67 2.00 -0.86", "O 2.69 -0.48 -0.93", "O 1.61 3.48 -3.20", "O 1.60 0.80 -3.17", "O 0.23 -2.24 -1.17", "O 1.76 0.78 1.34", "O -0.75 2.18 -3.24", "Al -1.54 -1.87 -1.61", "O 1.59 -1.93 1.31", "O -0.79 -3.59 1.32", "O -2.45 -0.37 -1.02", "Al 0.82 2.16 -4.17", "O 0.14 0.95 3.46", "Al 0.83 -3.34 0.37", "O -3.26 -1.84 1.30"], "next_state_found": {"method": "HSE06", "higher_by_eV": {"HSE06": 0.32}, "net_spin_μB": 0, "structure": "One O lies between the sites, with 1 C at 1.47 Å, 1 Al at 1.80 Å, 1 Zr at 2.00 Å and 2 O at 2.16 to 2.29 Å. One C lies 0.33 Å from a 4-fold site of O, with 1 O at 1.47 Å, 3 Al at 1.90 to 2.02 Å and 1 Zr at 2.11 Å. One Zr lies on a 6-fold site of Al, with 6 O at 2.00 to 2.20 Å and 1 C at 2.11 Å. A 6-fold site of Al is empty, 5.46 Å from the O, 5.48 Å from the C and 3.52 Å from the Zr."}}, {"method": "HSE06", "charge": -5, "stable_for_fermi_levels_eV": null, "net_spin_μB": 1, "structure": "One O lies between the sites, with 1 C at 1.49 Å, 2 Al at 1.82 to 1.99 Å, 1 Zr at 2.08 Å and 2 O at 2.16 to 2.31 Å. One C lies on a 4-fold site of O, with 1 O at 1.49 Å, 3 Al at 1.89 to 1.98 Å and 1 Zr at 2.18 Å. One Zr lies on a 6-fold site of Al, with 6 O at 2.00 to 2.24 Å and 1 C at 2.18 Å. A 6-fold site of Al is empty, 5.46 Å from the O, 5.48 Å from the C and 3.47 Å from the Zr. Its largest moments, in μB, are 0.64 on Zr.", "energy_eV": {"HSE06": -3319.205}, "of_which_Kumagai_Oba_correction_eV": 3.462}], "search": {"charges_tried": [-6, -5, -4, -3, -2, -1, 0, 1, 2, 3, 4, 5, 6], "r2SCAN_relaxations_in_the_small_cell": 836, "r2SCAN_relaxations_in_the_main_cell": 94, "HSE06_relaxations": 37}, "host_crystal": {"lattice": "relaxed in r²SCAN", "primitive_cell_Å": ["-4.7587 0.0000 0.0000", "2.3794 -4.1212 0.0000", "-2.3794 1.3737 4.3315"], "atoms_Å": ["Al -4.7587 0.0000 1.9243", "Al 0.0000 -2.7474 2.4072", "Al -2.3794 -1.3737 0.2415", "Al -2.3794 -1.3737 4.0901", "O -3.3008 0.0000 3.2487", "O -1.4579 -2.7474 1.0829", "O -3.1083 -2.8586 3.2487", "O -1.6504 0.1112 1.0829", "O -0.7289 -1.2626 3.2487", "O -4.0298 -1.4849 1.0829"], "static_permittivity_in_r2SCAN_xx_yy_zz": [9.3, 9.3, 11.3], "supercells": {"small": {"atoms": 80, "nearest_image_Å": 9.5}, "main": {"atoms": 190, "nearest_image_Å": 12.7, "matrix": [[-2, -3, -1], [0, 2, -1], [3, 0, -1]], "k_point": [0.23, -0.23, -0.25]}, "large": {"atoms": 380, "nearest_image_Å": 16.1}}}, "notes_on_the_results": {"notes_with_values_in_HSE06_unless_they_name_another_method": ["C_Al–Zr_Al(0) has rearranged so that its parts' sites are 3.85 Å apart, against 2.65 Å for the nearest such sites, so its binding and levels aren't those of a plain pair on nearest sites. One on neighbouring sites was 0.34 eV higher.", "C_Al–Zr_Al(-2) has rearranged so that the C lies 0.28 Å from a site of O, so its binding and levels aren't those of a plain pair on nearest sites.", "C_Al–Zr_Al(-2) has more of the host's atoms off their sites than at +2, so its further carriers may be held by the rearranged host as much as by the defect.", "C_Al–Zr_Al(-3) has rearranged so that the C lies 0.27 Å from a site of O, so its binding and levels aren't those of a plain pair on nearest sites.", "C_Al–Zr_Al(-3) has more of the host's atoms off their sites than at +2, so its further carriers may be held by the rearranged host as much as by the defect.", "C_Al–Zr_Al(-4) has rearranged so that the C lies 0.31 Å from a site of O, so its binding and levels aren't those of a plain pair on nearest sites.", "C_Al–Zr_Al(-4) has more of the host's atoms off their sites than at +2, so its further carriers may be held by the rearranged host as much as by the defect.", "C_Al–Zr_Al(-4) has a state in which atoms of the host have left their sites, which isn't counted, whether the host or a guest holds the further electrons. It would lie under the more positive charges for a Fermi level above 5.72 eV. The state that is given lies 0.71 eV above it.", "C_Al(-3) has another spin within 0.1 eV, so its spin is undecided.", "C_Al(-3) has more of the host's atoms off their sites than at +1, so its further carriers may be held by the rearranged host as much as by the defect.", "C_Al(-5) has a state in which atoms of the host have left their sites, which isn't counted, whether the host or a guest holds the further electrons. It would lie under the more positive charges for a Fermi level above 6.60 eV.", "C_Al(-4) has a state in which atoms of the host have left their sites, which isn't counted, whether the host or a guest holds the further electrons. It would lie under the more positive charges for a Fermi level above 6.11 eV.", "Zr_Al(-3) has a state in which atoms of the host have left their sites to take the further electrons, which isn't counted. It would lie under the more positive charges for a Fermi level above 8.06 eV.", "Zr_Al(-2) has a state in which atoms of the host have left their sites to take the further electrons, which isn't counted. It would lie under the more positive charges for a Fermi level above 8.03 eV."]}, "run_times": ["search of many r²SCAN relaxations, four at a time, in the small cell, 17 runs (80 atoms): 510 to 1,784 s each on 16 vCPUs (AMD EPYC).", "r²SCAN relaxation, in the main cell, 96 runs: 32 to 247 s each on 8 vCPUs (AMD EPYC, Intel Xeon).", "HSE06 band edges, in the primitive cell (10 atoms): 9 s on 32 vCPUs (AMD EPYC).", "r²SCAN band edges, in the primitive cell, 2 runs (10 atoms): 8 to 29 s each on 32 vCPUs (AMD EPYC).", "HSE06 relaxation, in the main cell, 38 runs: 5 to 16 s each on one H100.", "r²SCAN relaxation, in the large cell: 32 s on 32 vCPUs (AMD EPYC).", "r²SCAN relaxation, in the large cell, 6 runs: 6 to 12 s each on one H100.", "PBE0 relaxation, in the main cell, 7 runs: 5 to 10 s each on one H100.", "PBE0 band edges, in the primitive cell (10 atoms): 10 s on 32 vCPUs (AMD EPYC)."]}